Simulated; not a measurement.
{"formula": "Sr2Pd6Si", "space_group": "R-3m", "property": "band gap", "method": {"name": "HSE06, without phonons or spin–orbit coupling", "program": "dft", "known_error": "In our tests HSE06 closed several narrow gaps, of up to 0.3 eV, and an optical one of 0.75 eV. A zero can also be false where the real crystal has a lower symmetry."}, "structure": {"cell": {"a": 5.903, "c": 16.602}, "sites": [["Sr", "6c", 0, 0, 0.2677], ["Pd", "18h", 0.1646, 0.8354, 0.5668], ["Si", "3a", 0, 0, 0]], "relaxed_in": "r²SCAN", "starting_structure": "a guess, made by putting other elements into another crystal's structure, and relaxing or resizing it with learned potentials"}, "values": {"band_gap_eV": 0.0}, "ground_state": {"method": "r²SCAN", "program": "dft", "energy_above_hull_meV_per_atom": 0, "band_gap_eV": 0.0, "magnetic_order": "none"}, "run_times": {"this_property": ["HSE06 single point with band energies (9 atoms, 108 k-points, bands at 7 k-points): 1.9 min on 16 vCPUs (AMD EPYC)."]}}